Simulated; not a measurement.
{"formula": "Rb2PdRh2S4", "space_group": "Fmmm", "property": "relaxed structure and formation energy", "method": {"name": "r²SCAN", "program": "dft", "known_error": "On compounds other than oxides and halides in our tests, it missed measured formation enthalpies by 0.06 eV per atom and volumes by 1.6% on average. Its competing phases and elements may have used any of our builds. Put on one zero, their energies agreed within 0.13 meV per atom in nine of ten, but about one magnetic run in fifty ended in another state."}, "notes": ["A learned potential took the relaxation's first steps, and DFT finished it. No distortion of lower symmetry was looked for, except any that an order of spins or orbitals brings, so the crystal may be unstable against one.", "The hull is built from a list of measured and predicted phases of these elements, in the same method. Most of those were relaxed by a learned potential and then loosely by DFT, which in a few left the potential's cell as it was.", "In our tests the cohesive energies of 22 transition metals missed by 0.4 eV per atom on average, and a compound carries its elements' errors in proportion.", "Our list of phases has no other structure of this formula, so none was compared.", "Its gap is called direct or indirect in the zone of the magnetic cell, which is twice as large as the crystal's primitive cell and folds its bands.", "The calculation leaves out spin–orbit coupling, which is strong on Rh, and can change or remove the moments, and with them the order and any gap.", "r²SCAN can choose the wrong magnetic order, or give one to a crystal that really has none."], "caution": "Some of these results are doubtful; see the notes after them.", "structure": {"cell": {"a": 6.006, "b": 10.578, "c": 13.76}, "sites": [["Rb", "8i", 0, 0, 0.3418], ["Pd", "4a", 0, 0, 0], ["Rh", "8e", 0.25, 0.25, 0], ["S", "16m", 0, 0.1666, 0.1133]], "relaxed_in": "r²SCAN", "before_relaxation": {"source": "a calculated one from the Open Quantum Materials Database", "space_group": "Fmmm", "cell": {"a": 5.878, "b": 10.904, "c": 13.801}, "sites": [["Rb", "8i", 0, 0, 0.3431], ["Pd", "4a", 0, 0, 0], ["Rh", "8e", 0.25, 0.25, 0], ["S", "16m", 0, 0.1632, 0.1135]]}}, "values": {"formation_energy_eV_per_atom": -0.817, "energy_above_hull_meV_per_atom": 27, "cohesive_energy_eV_per_atom": 3.96, "band_gap_eV": 0.22, "gap_is_direct": false, "least_direct_gap_eV": 0.24, "density_g_per_cm3": 4.65, "volume_Å3_per_atom": 24.28, "magnetic_order": "antiferromagnetic", "kind_of_order_is_decided_in_this_method": true, "net_moment_μB_per_formula_unit": 0.0, "dimensions_of_bonding": 3, "is_polar": false, "nearest_neighbours_Å": {"Rh–S": 2.34, "Pd–S": 2.35, "Rb–S": 3.54}, "neighbours": {"Rb": "8 S (4 at 3.54, 2 at 3.58 and 2 at 3.60 Å)", "Pd": "4 S at 2.35 Å and 4 Rh at 3.04 Å [PdS₄ square, angles 83 to 97°]", "Rh": "4 S at 2.34 Å, 2 Rh at 3.00 Å and 2 Pd at 3.04 Å [RhS₄ square, angles 84 to 96°]", "S": "2 Rh at 2.34 Å, 1 Pd at 2.35 Å and 4 Rb (2 at 3.54, 1 at 3.58 and 1 at 3.60 Å)"}, "shortest_distances_of_other_pairs_Å": {"Rb–Pd": 3.71, "Rb–Rh": 3.74, "Rb–Rb": 3.92}, "lowest_mixture_of_other_formulas": [{"formula": "Rb2Rh3S4", "space_group": "Fmmm", "share_of_atoms": 0.667, "formation_energy_eV_per_atom": -0.835, "structure_is_from": "Alexandria"}, {"formula": "Rb2Pd3S4", "space_group": "Fmmm", "share_of_atoms": 0.333, "formation_energy_eV_per_atom": -0.862, "structure_is_from": "the Materials Project"}], "energy_above_that_mixture_meV_per_atom": 27}, "notes_on_the_results": {"notes": ["Through its 4 S, Pd shares edges with 4 Rh. Through its 4 S, Rh shares edges with 2 Pd and 2 Rh. That count leaves out Rb.", "The formation energy is relative to bcc Rb, fcc Pd (ferromagnetic in r²SCAN, unlike the real metal; the moments lower that metal by about 10 meV per Pd atom), fcc Rh and orthorhombic S₈.", "Calculated moments can open a gap as narrow as this crystal's in one that is really a metal, as r²SCAN's do in TaSe₂, though a real gap may also be wider."]}, "run_times": {"relaxation_and_ground_state": ["The learned potential PET-MAD, first guess at the structure, which DFT may not use (9 atoms): 11 s on 4 vCPUs (AMD EPYC).", "r²SCAN single point, 13 runs: from 5 s (9 atoms, 5×5×5 k-mesh, light settings) to 44 s (18 atoms, 54 k-points, spin-polarised, light settings) on 4 vCPUs, summing to 4.6 min.", "r²SCAN single point, 8 runs (spin-polarised): from 6 s (18 atoms, 60 k-points, light settings) to 36 s (36 atoms, 36 k-points, light settings) on 16 vCPUs, summing to 1.9 min.", "r²SCAN relaxation, 2 runs (spin-polarised, 8 steps): 16 s (9 atoms, 240 k-points) and 52 s (18 atoms, 60 k-points) on 16 vCPUs (AMD EPYC).", "r²SCAN single point with band energies, 4 runs (18 atoms, 108 k-points, spin-polarised): from 10 s (bands at 36 k-points) to 24 s (bands at 15 k-points) on 16 vCPUs, summing to 68 s.", "Together these used 86 vCPU-minutes."]}}